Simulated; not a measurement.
{"film": "amorphous InGaZnO₄ (cooled at 3 K/ps)", "defect": "one added H", "method": "Plane-wave PAW DFT in VASP 6.6.1, with the potentials In_d, Ga_d_GW, Zn, O and H, at 450 eV, in a periodic amorphous cell of about 72 metal atoms, made self-consistent at the one k-point (¼, ¼, ¼). Each run begins with a rough one in PBEsol, which in a charged cell gives a BRMIX warning, as it starts from neutral atoms. Every run is a single point at a structure that r²SCAN relaxed in our DFT code, in a cell that a learned potential had quenched. A defect's structure is a minimum from a search about one site. It needn't be the lowest there, nor its charge the stable one. The cell has one defect for about 100 O, and a uniform background cancels any charge. Its O are matched to the perfect film's by the least movement, which also names any vacant site, and a distance from the defect is from the nearest of that site and its H. r²SCAN and LAK are meta-GGAs, and HSE06 is a screened hybrid. A quadrupole coupling, as NMR sees it, is C_Q = eQV_zz/h, where V_zz is the largest principal value in size of the electric field gradient at the nucleus, with the atoms at rest and no spin. η is that tensor's asymmetry, from 0 to 1, and near 1 the sign of C_Q means little. Q is 2.85783 for ²H, −25.58 for ¹⁷O, 772 for ¹¹⁵In, 107 for ⁷¹Ga and 122 for ⁶⁷Zn, in mb (Pyykkö, Mol. Phys. 116, 1328, 2018), the last good to 8%. The cores are frozen, so their polarisation is left out. The atoms described are any H, any hydroxyl's O, the nearest metal to any H on metal and, where electrons are trapped, the nearby metal or pair of metals whose spheres gain most s electrons in r²SCAN. Beside an H, those must also match the metals that hold the electrons in our DFT code. If that leaves no O or no metal, the most changed one is added, which is that within 4 Å whose 1s level the defect moves most, up or down. In, Ga and Zn count as bonded to O within 2.65, 2.35 and 2.5 Å, and to H within 2.45, 2.2 and 2.25, and H to O within 1.3.", "film's_making": "The film is modelled by 8 cubic, periodic and stoichiometric cells of 168 atoms, with no surface and no hydrogen of their own. A learned potential cooled each from a melt, at 3 K/ps from 1,900 to 700 K, at no pressure. r²SCAN relaxed the cells to zero pressure, though a cube keeps a shear stress of about 1 GPa, and aged them: it put a vacancy (neutral, and +2) or a proton at each O, or a hydride beside each metal atom, relaxed, undid that and relaxed again, and kept any form that was over 0.04 eV lower with no O–O or metal–metal bond. A wider search can still find lower ones. A sputtered or ALD film isn't made so, and its structure may differ.", "known_errors": "Against PySCF's r²SCAN with all electrons in 11 small molecules, the gradients at In, Ga and Zn were on average 10 to 12% too small with the usual potentials, and 2 to 4% with semicore ones, which free the next s and p shells. With either they were about 4% too small at O, and 3% too large at H. In four cells of amorphous InGaZnO₄, semicore potentials raised In's by 10%, Ga's by 9% and Zn's by 4%. No value here is corrected for that. In five defects' cells with the usual potentials, a cutoff of 600 eV or four k-points moved an element's in r²SCAN by under 1% on average. No larger cell was tried, and no second code has repeated a film.", "lab_check": "Against seven measured couplings of Zn, Ga and O in crystalline oxides and hydroxides, r²SCAN's median miss was 20%, which misses our bar of 15%, LAK's 20% and HSE06's 18%. r²SCAN's were 20 to 26% too small at three Ga, 43% at the one Zn, and up to 17% too large at three O. With semicore potentials, which we tried afterwards, its median miss was 18%. We found none at In or H, or in a film.", "series": "Quadrupole couplings: added H atoms in amorphous InGaZnO₄ (cooled at 3 K/ps)", "cell": {"name": "cell 7, site 81", "atoms_with_no_defect": "In24 Ga24 Zn24 O96", "side_Å": 12.9, "film's_density_g/cm³": 5.88}, "charge": "+1", "hydrogen_is": "a hydroxyl", "atoms_within_4_Å_of_the_defect_or_described_below,_by_their_numbers_in_this_cell,_xyz_in_Å": "H 168: 0.00 0.00 0.00; O 135: 0.69 -0.26 0.69; O 81: -1.37 0.48 -0.81; Ga 27: 1.68 1.19 1.22; In 21: -0.29 -1.51 2.09; Zn 59: -0.70 2.35 -1.01; O 117: 0.77 2.51 0.37; Zn 69: -2.54 0.61 0.71; Ga 29: -1.92 -0.70 -2.09; O 161: -2.23 -1.08 1.66; O 165: -1.00 -2.29 -1.77; O 115: 0.92 -3.13 1.54; O 157: 0.20 2.53 -2.70; O 158: 3.54 1.05 0.92; O 84: 1.28 -1.14 3.46; O 106: -2.58 2.18 1.91; O 124: 2.43 -2.70 -1.51; O 140: -1.39 0.08 -3.70; O 164: 2.13 1.55 2.97", "nuclei": [{"nucleus": "²H of atom 168", "is": "a hydroxyl's H", "neighbours_(and_how_many_O_each_metal_has)": "nearest O at 1.004 and 1.67 Å; its O has Ga at 1.84 Å (4 O), In at 2.12 Å (5 O)", "C_Q_MHz": {"r²SCAN": 0.185, "LAK": 0.183, "HSE06": 0.185}, "η": {"r²SCAN": 0.1, "LAK": 0.11, "HSE06": 0.11}}, {"nucleus": "¹⁷O of atom 135", "is": "a hydroxyl's O", "neighbours_(and_how_many_O_each_metal_has)": "Ga at 1.84 Å (4 O), In at 2.12 Å (5 O); H at 1.004 Å", "from_the_defect_Å": 1.0, "in_the_perfect_film": "Ga at 1.77 Å (4 O), In at 2.01 Å (5 O)", "moved_from_there_Å": 0.97, "in_the_perfect_film_in_r²SCAN": {"C_Q_MHz": 4.9, "η": 0.72}, "C_Q_MHz": {"r²SCAN": 5.5, "LAK": 5.26, "HSE06": 5.69}, "η": {"r²SCAN": 0.8, "LAK": 0.91, "HSE06": 0.76}}, {"nucleus": "⁷¹Ga of atom 29", "is": "the most changed metal within 4 Å", "neighbours": "O at 1.83, 1.86, 1.87 and 1.90 Å; nearest metal Zn at 3.16 Å", "from_the_defect_Å": 2.92, "in_the_perfect_film": "O at 1.85, 1.86, 1.87 and 1.95 Å; nearest metal In at 3.17 Å", "moved_from_there_Å": 0.05, "in_the_perfect_film_in_r²SCAN": {"C_Q_MHz": -13.1, "η": 0.82}, "C_Q_MHz": {"r²SCAN": 11.9, "LAK": 11.9, "HSE06": 12.4}, "η": {"r²SCAN": 0.08, "LAK": 0.07, "HSE06": 0.09}}], "other_atoms_within_4_Å": {"columns": "the atom (and its neighbours), its distance from the defect in Å, C_Q in MHz in the perfect film in r²SCAN, the same here in r²SCAN, LAK and HSE06, and η here in r²SCAN", "rows": ["O 81 (GaZn2, was InGaZn2) 1.67 -2.84 3.76 3.53 3.89 0.87", "Ga 27 (4 O) 2.40 27.0 -18.1 -18.1 -18.9 0.90", "In 21 (5 O) 2.60 -321 -276 -275 -298 0.48", "Zn 59 (4 O) 2.65 -11.7 -15.0 -15.0 -15.3 0.49", "O 117 (Ga2Zn) 2.65 4.91 4.86 4.39 5.10 0.28", "Zn 69 (4 O) 2.71 -17.4 16.2 16.3 16.5 0.81", "O 161 (InZn2) 2.98 4.31 -4.97 -4.64 -5.27 0.98", "O 165 (In2Ga, was In3Ga) 3.06 -2.72 5.86 5.40 6.14 0.56", "O 115 (In2Zn2) 3.61 2.80 -2.84 -2.65 -3.07 0.33", "O 157 (Ga2Zn) 3.70 6.03 5.97 5.48 6.18 0.42", "O 158 (Ga3) 3.80 -2.89 4.73 4.30 4.98 0.29", "O 84 (InGaZn, was GaZn2) 3.86 5.41 5.40 5.07 5.58 0.28", "O 106 (GaZn3) 3.88 1.93 -1.88 -1.74 -2.03 0.88", "O 124 (In2Ga) 3.93 5.13 5.28 4.79 5.56 0.88", "O 140 (InGa2) 3.95 5.92 5.88 5.40 6.13 0.40", "O 164 (InGa3) 3.97 -2.83 -3.13 -2.97 -3.26 0.12"]}, "run_times": ["r²SCAN ground state, with core levels and field gradients, in VASP, 2 runs (168 to 169 atoms): 1,044 to 1,061 s each on 16 vCPUs (AMD EPYC, Intel Xeon).", "LAK ground state, with core levels and field gradients, in VASP (169 atoms): 875 s on 16 vCPUs (Intel Xeon).", "HSE06 ground state, with core levels and field gradients, in VASP (169 atoms): 3,019 s on 16 vCPUs (Intel Xeon)."]}